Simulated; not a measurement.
{"formula": "CaMgPb", "space_group": "Pnma", "property": "surface energy and work function", "of": {"face": "(1 0 0)", "termination": "Ca, with Mg at 0.95 Å beneath it as cut"}, "method": {"name": "r²SCAN on a slab", "program": "dft", "known_error": "In our r²SCAN tests, work functions were 0.2 eV too low on average and up to 0.7 (37 faces of 16 crystals), and five elements' mean surface energies within 21% of measurement; compounds' are untested."}, "notes": ["The surface stress is rough: in our test on one face of a metal, it went from 0.8 to 1.9 N/m with the mesh and the thickness.", "The slab is bare and stoichiometric. A learned potential (PET-OMat) chose its cut and starting positions, from which r²SCAN relaxed it. A reconstruction may have been missed, and no other thickness was tried.", "The values leave out spin–orbit coupling."], "caution": "The crystal's structure or ground state is in some doubt; see the notes after the results.", "values": {"surface_energy_J_per_m2": 0.72, "work_function_eV": 2.25, "tensile_surface_stress_averaged_over_directions_N_per_m": 0.2, "outer_atoms_move_out_from_slab_middle_A": {"Ca": -0.3}}, "structure": {"cell": {"a": 7.933, "b": 4.728, "c": 8.878}, "sites": [["Ca", "4c", 0.021, 0.25, 0.1828], ["Mg", "4c", 0.1406, 0.25, 0.561], ["Pb", "4c", 0.2629, 0.25, 0.8825]], "relaxed_in": "r²SCAN", "starting_structure": "a calculated one from the Materials Project", "slab": {"atoms": 24, "thickness_A": 15.9, "surface_cell": {"a": 4.73, "b": 8.88, "gamma": 90.0}}}, "ground_state": {"method": "r²SCAN", "program": "dft", "energy_above_hull_meV_per_atom": 0, "magnetic_order": "none"}, "notes_on_the_results": {"notes": ["The cut breaks 14.3 Ca–Mg (3.52 to 3.71 Å), 9.5 Ca–Pb (3.32 Å), 4.8 Ca–Ca (4.03 Å), 4.8 Mg–Mg (3.43 Å) and 4.8 Mg–Pb (3.04 Å) bonds per nm², for the two new faces together.", "The remaining notes are on the crystal's structure and ground state.", "The ground state's bands, in r²SCAN, touch or overlap only slightly, and that functional can close a real gap.", "Spin–orbit coupling takes the ground state's density of states at the Fermi level from 0.04 to 0.13 per eV per atom."]}, "run_times": {"this_property": ["The learned potential PET-OMat, first guess at the structure, which DFT may not use (12 atoms): 7 s on 4 vCPUs (AMD EPYC).", "The learned potential PET-OMat, screening and relaxations of candidate slabs, 3 runs (at most 112 atoms): from 30 s (1 face) to 3.4 min (13 faces) on 16 vCPUs, summing to 4.5 min.", "r²SCAN relaxation in a fixed cell, 3 runs (24 atoms, cell with vacuum): from 30 s (40 k-points, 5 steps) to 68 s (32 k-points, 5 steps) on 16 vCPUs (Intel Xeon), summing to 2.7 min.", "r²SCAN single point, 6 runs: from 26 s (12 atoms, 672 k-points) to 92 s (24 atoms, 84 k-points, cell with vacuum) on 16 vCPUs (Intel Xeon), summing to 4.4 min.", "Together these used 3.1 vCPU-hours.", "These runs were for 3 cuts of its faces together."]}}